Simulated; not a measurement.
{"formula": "Mg2Si", "space_group": "Fm-3m", "property": "the gap and the moments in HISS, a hybrid with two range separations", "method": {"name": "a middle-range hybrid, starting from the crystal as relaxed in r²SCAN", "program": "dft", "run_in": "HISS", "in_general": "HISS has exact exchange only at middle range (Lucero et al., 2012). Spin–orbit coupling and zero-point motion are left out. Allowing for those, in our tests it usually beat HSE06 in main-group semiconductors above 1.5 eV (tetrahedral ones mostly within 0.3), copper and silver halides, and wide-gap ionic crystals, though there it stays too narrow. Narrower gaps were too wide, and transition-metal oxides' by up to 3 eV. The DFT code gives the levels and the moments, and our own scripts find the band edges among them.", "caveats": ["The authors of HISS fitted its three parameters partly to the band gaps of a small set of solids, and this crystal may have been among them."]}, "notes": ["The DFT code calculated the crystal as relaxed in r²SCAN, with no atom moved, in HISS, which has exact exchange only at middle range, on PBE: at most 36%, where two electrons are 0.8 Å apart, and none where they meet or are far apart."], "structure": {"cell": {"a": 6.338}, "sites": [["Mg", "8c", 0.25, 0.25, 0.25], ["Si", "4a", 0, 0, 0]], "relaxed_in": "r²SCAN", "starting_structure": "a measured one from the Crystallography Open Database"}, "values": {"band_gap_by_HISS_in_eV": 0.72, "excess_of_the_least_direct_gap_over_the_band_gap_by_HISS_in_eV": 2.19}, "notes_on_the_results": {"notes": ["Band gap (HISS): 0.72 eV, indirect, from Γ to X. The least direct gap is 2.90 eV, at Γ. r²SCAN's own gap is 0.44 eV, and its least direct gap is 2.48 eV."]}, "run_times": {"this_calculation": ["HISS single point with band energies (3 atoms, 6×6×6 k-mesh, bands at 1 k-point): 4 s on 16 vCPUs (Intel Xeon)."]}}